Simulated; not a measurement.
{"step": "CH3OH* → CH2OH* + H*", "face": "η₂-CuAl(001)", "about": "Part of a network of reactions for the thermal atomic layer deposition of CuAl on itself. The slab was cut from the crystal at rev-vdW-DF2's lattice (a = 12.064, b = 4.085, c = 6.914 Å), and is 11.3 Å thick, with its lowest 70% of atoms held and Al and Cu outermost. That cell is monoclinic, with β = 124.9°. In rev-vdW-DF2 it had the lowest surface energy of 43 endings of 6 low-index faces that aren't polar, each in its smallest cell, at chemical potentials midway between those of the film's equilibria with its two neighbouring solids. In rev-vdW-DF2's tests of this slab with Cl, CO and an adatom, a finer k-mesh than the energies' moved an energy of adsorption by up to 0.02 eV (1.6%), a wider cell (where the site was the same) by 0.01 eV (1.1%), and more held layers by 0.05 eV (3.6%), where the percentages are of those energies' mean size. The film is taken to be this form of the crystal, though it may grow in another, or be amorphous.", "method": "Plane-wave PAW DFT in our DFT code. rev-vdW-DF2 made the structures and vibrations, from starts that learned potentials proposed, and r²SCAN+rVV10, optB88-vdW and RPBE are single points on those structures. optB88-vdW is close kin to rev-vdW-DF2, so their agreement shows little, and RPBE has no dispersion, so it binds large fragments too weakly. A star marks what is adsorbed. Each fragment is alone in its cell on a clean face, where a film that grows is crowded and rough. Energies are electronic, with no zero-point energy unless they say so. The slab is Al60Cu55, with its lowest 80 atoms held, in a cell of 1.23 nm² by 27.5 Å, with a dipole correction. Its k-mesh is 2×2 shifted for structures and 3×3 shifted for energies, which are extrapolated from a Gaussian smearing of 0.2 eV. Each energy had a search for lower electronic states. rev-vdW-DF2's also tested for a magnet, and the other methods have spin only where it found one. Wavenumbers are with the slab held still, so by the reduced mass the stretch of a bond to one of its atoms is too low, by up to about half where that atom is much the lighter. Reactants and products are each at their lowest found, and apart, from runs that aren't among those timed here. Free molecules and solids were relaxed in rev-vdW-DF2 too, in cells and meshes of their own, and each method has one cutoff for them and the slab. Atoms count as bonded within 1.22 times the sum of their covalent radii plus 0.1 Å, and hollows of different stacking aren't told apart.", "search": "The learned potential PET-MAD began 18 scans and 40 guesses with the bonds half made, and refined the lowest, which it also tried at 24 other places. Another learned potential climbed from 32 copies of the lowest tops. DFT tried 3 of the lowest paths, and a lower one may exist. Moves between sites and conformers are taken to be faster than the step. One calculator jumped between all these structures, which is the likely cause of any warning on its trajectory's energy.", "known_errors": ["Against 15 barriers of small molecules on Ru, Rh, Ir and NiAl, derived from measurements (three are those of functionals that match molecular beams, one of them RPBE), the mean absolute error was 0.41 eV (46% of the mean size) in rev-vdW-DF2, 0.50 (55%) in r²SCAN+rVV10, 0.35 (39%) in optB88-vdW and 0.16 (18%) in RPBE. On average rev-vdW-DF2 put the 7 from the gas 0.56 eV (77%) too low, the 5 splittings on the surface 0.29 eV (31%) too low and the 3 recombinations 0.28 eV (22%) too high. In rev-vdW-DF2, 29 differences between them of over 0.2 eV (0.87 on average) were 58% off, and 86% had the right sign. So rev-vdW-DF2 missed our pass mark (0.2 eV and 25%, with differences under 50% off and 85% right in sign). RPBE met it. Trends between faces are barely tested. No measured case had a halogen, a precursor or a large ligand, or was on Mo or a silicide.", "A random 162 steps were searched again on PET-MAD alone, about three times as hard and from another seed. In rev-vdW-DF2 its top was over 0.1 eV lower (about 14% of a typical barrier) in 24, and that much higher in 11. Only 10 of the lower ones were converged saddles that lead to the products, and those were at most 0.5 eV lower.", "As a test of the program alone, VASP made r²SCAN+rVV10 single points on the same structures for 1099 steps of smaller fragments without spin. Its barriers differed from our DFT code's by a mean 0.004 eV (0.6% of their mean size), and by at most 0.03."], "outcome": "The top is a saddle that was converged on DFT's forces, with a negative curvature along its mode. DFT relaxations from its two sides gave the structures before and after it. Those could stop at 0.05 eV/Å, so either may be a shelf and no true minimum.", "top_above_the_reactants_eV": {"rev-vdW-DF2": 1.49, "r²SCAN+rVV10": 1.6, "optB88-vdW": 1.54, "RPBE": 1.64, "range": "0.15 eV, 10% of their mean size (0.11 eV without RPBE)"}, "top_above_the_free_molecule_eV": {"rev-vdW-DF2": 0.51, "r²SCAN+rVV10": 0.51, "optB88-vdW": 0.52, "RPBE": 1.19, "range": "0.68 eV, 100% of their mean size (0.01 eV without RPBE)", "signs": "agree"}, "reaction_energy_eV": {"rev-vdW-DF2": -0.06, "r²SCAN+rVV10": 0.03, "optB88-vdW": -0.17, "RPBE": 0.07, "range": "0.24 eV, of values near zero (0.20 eV without RPBE)", "signs": "differ, but only by RPBE's"}, "rates": {"about": "By transition-state theory, at kT/h over the highest in free energy of the top and the two sides, with no tunnelling, diffusion or count of equivalent paths. Where two fragments meet, a constant is per site, and is to be multiplied by both coverages. The adsorbate's atoms vibrate harmonically on a rigid slab, with imaginary modes and those under 50 cm⁻¹ raised to that, which understates the entropy of what is loosely bound.", "°C": [200, 300, 400], "forward": {"rev-vdW-DF2_zero_point_change_to_the_top_eV": -0.19, "rev-vdW-DF2_prefactor_over_the_top_at_300_°C_per_s": "3.5e+11", "log10_rate_constant_per_s": {"rev-vdW-DF2": [-2.4, 0.1, 1.8], "r²SCAN+rVV10": [-3.5, -0.9, 1.0], "optB88-vdW": [-2.9, -0.3, 1.5], "RPBE": [-3.9, -1.2, 0.7], "range": [1.5, 1.3, 1.1], "range_without_RPBE": [1.1, 1.0, 0.8]}}, "backward": {"rev-vdW-DF2_zero_point_change_to_the_top_eV": -0.05, "rev-vdW-DF2_prefactor_over_the_top_at_300_°C_per_s": "7.8e+12", "log10_rate_constant_per_s": {"rev-vdW-DF2": [-3.2, -0.4, 1.6], "r²SCAN+rVV10": [-3.3, -0.5, 1.5], "optB88-vdW": [-4.9, -1.8, 0.4], "RPBE": [-3.4, -0.5, 1.5], "range": [1.7, 1.4, 1.2], "range_without_RPBE": [1.7, 1.4, 1.2]}}, "from_the_gas": {"about": "Of an ideal gas that is trapped at every collision, and then either leaves or takes this step, on 15 sites a nm².", "collisions_per_site_and_s_at_10_Pa": [14000.0, 13000.0, 12000.0], "log10_chance_per_collision": {"rev-vdW-DF2": [-8.7, -7.9, -7.3], "r²SCAN+rVV10": [-8.6, -7.8, -7.2], "optB88-vdW": [-8.7, -7.9, -7.3], "RPBE": [-15.9, -13.8, -12.3], "range": [7.3, 6.0, 5.1], "range_without_RPBE": [0.1, 0.1, 0.1]}}}, "in_rev-vdW-DF2": {"apart": {"CH3OH*": "O to 1 Al", "CH2OH*": "C to 1 Al; O to 1 Al", "H*": "H to 1 Al"}, "along_the_path": {"before": {"eV_against_the_top_on_the_structures_mesh": -1.41, "parting_C1–H3_Å": 1.1, "bonded": "O to 1 Al"}, "top": {"eV_against_the_top_on_the_structures_mesh": 0.0, "parting_C1–H3_Å": 1.53, "bonded": "C to 1 Al; H to 1 Al; O to 1 Al"}, "after": {"eV_against_the_top_on_the_structures_mesh": -1.06, "parting_C1–H3_Å": 2.65, "bonded": "C to 1 Al; H to 1 Cu; O to 1 Al"}}, "at_the_top": {"bonds_to_the_slab_Å": {"C1–Al(s)": [2.33], "H3–Al(s)": [1.8], "O5–Al(s)": [2.02]}, "own_bonds_Å": {"C1–H2": 1.1, "C1–H4": 1.1, "C1–O5": 1.46, "O5–H6": 1.0}, "bader_charge_e": -0.7, "bader_charges_e": {"C1": 0.06, "H2": 0.05, "H3": -0.17, "H4": 0.05, "O5": -1.2, "H6": 0.51}, "work_function_eV": {"clean": 4.09, "with_it": 3.89}, "largest_move_of_a_slab_atom_Å": 0.23, "wavenumbers_cm-1": "1212i 143 177 209 297 333 574 668 845 879 1076 1122 1275 1332 1412 2910 3019 3104", "structure_Å": "C1 0.00 0.00 1.98; H2 0.28 0.36 2.98; H3 1.09 0.81 1.27; H4 -1.09 -0.15 1.92; O5 0.59 -1.31 1.77; H6 1.56 -1.15 1.58; Al(s) -0.12 1.21 -0.01; Al(s) 0.06 -2.42 0.15"}}, "notes": ["No barrier was sought between the gas and its adsorbed state."], "run_times": ["a search for a fragment's poses with the learned potential PET-MAD (121 atoms): 415 s on 16 vCPUs (Intel Xeon).", "a search for a step's saddles with the learned potential PET-MAD (121 atoms): 1,353 s on 16 vCPUs (Intel Xeon).", "rev-vdW-DF2 search for a saddle and its ends in our DFT code, with the learned potential PET-MAD choosing the steps (121 atoms): 1,528 s on 16 vCPUs (Intel Xeon).", "rev-vdW-DF2 relaxation of a slab in our DFT code (115 atoms): 109 s on 16 vCPUs (Intel Xeon).", "rev-vdW-DF2 single point on a slab in our DFT code, with a search for lower electronic states, 3 runs (115 to 121 atoms): 61 to 1,073 s each on 16 vCPUs (Intel Xeon).", "r²SCAN+rVV10 single point on a slab in our DFT code, with a search for lower electronic states, 2 runs (115 to 121 atoms): 171 to 352 s each on 16 vCPUs (AMD EPYC).", "optB88-vdW single point on a slab in our DFT code, with a search for lower electronic states, 2 runs (115 to 121 atoms): 122 to 266 s each on 16 vCPUs (Intel Xeon).", "RPBE single point on a slab in our DFT code, with a search for lower electronic states, 2 runs (115 to 121 atoms): 43 to 105 s each on 16 vCPUs (AMD EPYC, Intel Xeon).", "searches for saddles and their ends with a learned potential, and not DFT (121 atoms): 19 s on one shared H100.", "rev-vdW-DF2 force constants of an adsorbate by finite differences in our DFT code (121 atoms): 758 s on 16 vCPUs (AMD EPYC)."]}